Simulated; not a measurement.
{"material": "amorphous SiO₂/largely crystalline HfO₂ with an oxide layer of 75% U and 25% Be", "family": "dipole layers between amorphous silica and largely crystalline hafnia", "design": {"dopant": "Be", "codopant": "U", "share": 75}, "added_cations_1e14_per_cm2": {"Be": 1.81, "U": 5.44}, "method": "Learned potentials made this structure. NEP89 quenched the two films, and PET-MAD relaxed them, and then, with every mass set to 25 u, melted the middle of the stack at 5000 K, held it at 3200 K for 4.5 ps, cooled it to 1400 K in 9 ps and then to 100 K, and relaxed it. r²SCAN at 500 eV (PAW, Γ point, dipole correction) then relaxed it for up to 12 steps, towards 0.12 eV/Å. Atoms tagged 0 stayed where the potentials put them, and those tagged 2 moved as one body. The undoped stacks' and crystalline oxides' values were calculated beforehand in the DFT code, with the same PAW files. A threshold shift is the vacuum step of a blank, which is the same stack with a layer of HfO₂, less this stack's.", "check_against_measurements": "This method missed its check: for six elements, differences between mean shifts were 0.32 V off, where 0.25 was allowed and predicting no change gives 0.44. That supports a large change's direction, and not its size. The other quantities are unchecked. No measured shift was compared for Be. No measured shift was compared for U.", "limits": "There is no silicon channel, gate metal or fixed charge, and the layer was put at the interface by hand. The potentials have no explicit long-range electrostatics. PET-MAD's energies favour large dipoles more than r²SCAN's do, so it probably exaggerates differences between layers. The slab's free faces can set its gap. The melt's height is fixed by an assumed volume for each oxide, which the added thickness mostly repeats.", "note": "This is one small glass. Its step scatters from glass to glass by 0.6 to 1.2 V, depending on the layer, so only the mean of many is a prediction. A state's shares are as the DFT code divides it among the atoms, and another division would give other shares.", "zero_of_the_shifts": "The blank only adds HfO₂ to HfO₂, which should shift nothing, yet its vacuum step lies 0.26 ± 0.05 V from that of the stack with no layer, for an unknown cause. So the zero of these shifts is unsure by about that much, and those from the blank were mostly more negative than the measured ones. This layer's mean shift is negative from the blank and positive from the stack with no layer, so the calculation doesn't show which way it moves a threshold.", "threshold_shift_of_all_cells_V": {"mean": -0.044, "standard_error": 0.062, "cells": 123, "mean_from_the_stack_with_no_layer": 0.228}, "r2SCAN": {"vacuum_step_hafnia_less_silica_eV": -0.768, "slab_gap_eV": 1.345, "highest_filled_state_shares": {"O": 0.95, "Si": 0.0, "Hf": 0.05, "Be": 0.0, "U": 0.0}, "lowest_empty_state_shares": {"O": 0.08, "Si": 0.0, "Hf": 0.0, "Be": 0.0, "U": 0.92}, "threshold_shift_V": -0.725, "largest_force_left_eV_per_angstrom": 1.31, "dopants": {"Be": {"effective_coordination_number": 2.95, "oxygen_bond_angstrom": 1.535, "share_of_its_oxygens_on_Si": 0.17, "share_of_its_oxygens_on_Hf": 0.83}, "U": {"effective_coordination_number": 4.66, "oxygen_bond_angstrom": 2.024, "share_of_its_oxygens_on_Si": 0.23, "share_of_its_oxygens_on_Hf": 0.42}}, "Si_O_Si_bridges": 45, "oxygens_on_one_Si": 6, "O_O_bonds": 0}, "HSE06_on_that_structure": {"vacuum_step_hafnia_less_silica_eV": -0.79, "slab_gap_eV": 2.708}, "structure_from_the_learned_potentials": {"cell_angstrom": [10.5, 10.5, 30.0], "elements": "O Si Si O O Si Si O O Si O O Si O O O O O Si O O O O O O O O O Si O O Si O O O Si Si O O O Si O O O Si O O Si O O Si Si Si O Si O O O O Si O O Si Si Si O Si Si O O O O Hf Hf O Hf Hf O O O Hf Hf O O O O O O O O O O Hf O O O Hf Hf Hf O O O O O O Hf O Hf O O O O O O O O O Hf Hf Hf O O O Hf O O O Hf O O Hf Hf Hf O O Hf O O Hf O O Hf O Hf Be O O U O O U O O U O O O U O O O U O Be U O O O O O O O", "tags": "1000101111101001001100001010101011101111000010000101110001101010001001101211121122121222121222211212211122211212112222212111111212112122221111221111111111111111111111111111", "positions_angstrom": [[10.299, 0.124, 10.03], [2.773, 7.508, 6.206], [5.548, 6.995, 7.01], [3.584, 1.217, 7.951], [2.959, 0.844, 10.579], [3.217, 6.475, 8.716], [10.35, 5.046, 10.713], [2.778, 2.867, 12.242], [4.902, 9.955, 9.615], [5.968, 8.076, 12.8], [8.114, 2.361, 9.626], [2.497, 7.604, 7.805], [2.555, 1.259, 12.107], [8.548, 8.969, 6.048], [0.393, 4.509, 6.784], [10.144, 9.026, 12.149], [6.854, 7.806, 7.522], [10.115, 5.268, 9.148], [4.13, 0.891, 9.452], [5.988, 10.01, 20.991], [9.142, 8.653, 8.618], [6.147, 5.694, 6.248], [2.276, 0.732, 5.818], [8.913, 0.657, 7.585], [1.346, 4.482, 10.876], [10.33, 0.14, 5.441], [0.994, 0.864, 12.264], [8.212, 4.478, 7.492], [10.236, 0.07, 11.658], [4.796, 1.503, 5.668], [9.236, 4.036, 11.253], [2.027, 4.667, 6.738], [3.129, 6.858, 10.268], [8.86, 0.67, 12.212], [5.178, 2.065, 9.864], [0.05, 9.358, 9.039], [5.325, 3.664, 9.667], [4.396, 7.887, 12.459], [6.578, 8.436, 11.303], [6.379, 6.928, 13.879], [6.69, 4.342, 6.949], [7.545, 0.778, 5.325], [4.416, 7.71, 6.054], [2.776, 3.269, 6.328], [6.252, 9.854, 10.542], [5.593, 3.934, 8.091], [2.401, 5.958, 5.77], [9.656, 5.201, 7.6], [9.346, 6.672, 6.989], [6.048, 0.411, 11.771], [8.824, 0.057, 6.053], [2.834, 4.252, 11.452], [0.486, 7.83, 11.493], [0.825, 8.267, 9.954], [1.202, 10.078, 6.146], [2.55, 5.073, 8.226], [4.798, 6.534, 8.37], [10.177, 6.443, 11.494], [3.942, 4.242, 10.258], [6.364, 1.635, 6.082], [6.604, 4.276, 10.449], [6.475, 1.238, 7.664], [7.833, 3.32, 10.947], [3.366, 1.736, 6.435], [7.773, 1.135, 8.647], [0.888, 9.844, 7.736], [3.208, 6.99, 11.887], [8.456, 7.984, 7.314], [6.737, 3.186, 5.837], [3.259, 5.464, 12.436], [7.457, 10.366, 9.618], [1.851, 8.677, 5.552], [4.434, 3.359, 20.532], [4.55, 2.21, 24.25], [9.747, 4.566, 21.029], [8.261, 3.07, 20.617], [1.094, 8.755, 20.542], [2.799, 1.062, 24.674], [0.464, 4.484, 18.791], [9.896, 9.886, 20.93], [2.797, 10.128, 23.146], [6.302, 10.126, 23.145], [7.978, 4.089, 18.868], [4.549, 3.463, 22.668], [9.82, 1.828, 17.617], [6.302, 8.753, 24.614], [9.8, 8.752, 24.626], [8.06, 8.715, 22.663], [2.876, 9.988, 21.054], [2.797, 6.314, 24.675], [6.131, 8.682, 18.804], [4.55, 0.739, 22.859], [9.797, 4.872, 23.151], [8.049, 5.991, 22.855], [6.3, 1.061, 24.673], [4.793, 1.634, 19.634], [7.908, 8.192, 17.879], [4.549, 7.461, 24.246], [3.47, 9.029, 16.827], [1.041, 8.715, 22.663], [8.052, 3.465, 22.666], [2.685, 2.24, 20.984], [0.203, 7.08, 20.169], [7.935, 10.261, 18.012], [1.048, 0.742, 22.857], [2.796, 4.874, 23.153], [4.548, 5.988, 22.86], [1.101, 3.415, 20.47], [2.864, 4.814, 20.911], [6.301, 3.503, 24.621], [2.133, 7.592, 17.777], [8.052, 0.742, 22.854], [6.672, 6.094, 17.135], [7.758, 1.32, 19.906], [1.048, 3.464, 22.67], [2.795, 8.754, 24.614], [6.299, 6.313, 24.673], [8.052, 2.209, 24.248], [6.299, 4.875, 23.15], [6.261, 5.429, 19.084], [4.55, 8.713, 22.663], [6.356, 4.218, 20.924], [4.961, 6.58, 20.153], [6.235, 0.23, 19.074], [10.071, 7.402, 15.096], [3.67, 0.527, 16.322], [9.251, 3.856, 16.181], [8.051, 7.461, 24.246], [2.797, 7.554, 20.579], [9.795, 3.501, 24.624], [9.643, 0.277, 19.1], [2.849, 0.849, 19.501], [1.046, 7.462, 24.247], [4.702, 4.271, 18.809], [9.796, 6.309, 24.675], [9.8, 10.123, 23.148], [9.799, 1.058, 24.675], [1.047, 5.989, 22.859], [4.615, 8.592, 20.445], [10.124, 2.099, 20.325], [9.861, 8.835, 18.091], [9.52, 5.849, 19.36], [2.799, 3.504, 24.626], [1.048, 2.208, 24.252], [6.252, 8.388, 15.13], [7.327, 2.747, 12.36], [8.606, 5.417, 13.993], [0.778, 3.43, 17.001], [1.874, 8.892, 15.659], [1.976, 2.499, 18.583], [0.654, 7.5, 16.532], [4.005, 9.791, 18.747], [6.779, 3.899, 15.761], [3.781, 2.023, 15.113], [6.356, 9.325, 13.813], [1.193, 10.284, 19.059], [7.592, 8.099, 15.907], [7.867, 2.528, 16.738], [7.788, 6.807, 19.523], [5.786, 1.517, 14.609], [9.332, 6.403, 17.379], [7.7, 5.868, 15.444], [1.355, 5.139, 16.341], [3.438, 6.202, 20.442], [7.206, 0.92, 13.38], [3.362, 0.741, 13.396], [1.653, 2.338, 15.616], [4.009, 3.708, 14.605], [6.287, 1.656, 17.397], [1.839, 7.688, 12.352], [8.336, 1.285, 15.009], [4.932, 8.324, 15.915]]}, "structure_after_r2SCAN": {"cell_angstrom": [10.5, 10.5, 30.0], "elements": "O Si Si O O Si Si O O Si O O Si O O O O O Si O O O O O O O O O Si O O Si O O O Si Si O O O Si O O O Si O O Si O O Si Si Si O Si O O O O Si O O Si Si Si O Si Si O O O O Hf Hf O Hf Hf O O O Hf Hf O O O O O O O O O O Hf O O O Hf Hf Hf O O O O O O Hf O Hf O O O O O O O O O Hf Hf Hf O O O Hf O O O Hf O O Hf Hf Hf O O Hf O O Hf O O Hf O Hf Be O O U O O U O O U O O O U O O O U O Be U O O O O O O O", "tags": "1000101111101001001100001010101011101111000010000101110001101010001001101211121122121222121222211212211122211212112222212111111212112122221111221111111111111111111111111111", "positions_angstrom": [[10.224, 0.112, 10.011], [2.773, 7.508, 6.206], [5.548, 6.995, 7.01], [3.584, 1.217, 7.951], [2.881, 0.892, 10.499], [3.217, 6.475, 8.716], [10.372, 5.025, 10.71], [2.869, 2.797, 12.376], [4.852, 9.942, 9.593], [6.152, 7.933, 12.689], [8.122, 2.377, 9.606], [2.497, 7.604, 7.805], [2.417, 1.235, 12.003], [8.548, 8.969, 6.048], [0.393, 4.509, 6.784], [10.263, 9.048, 12.172], [6.854, 7.806, 7.522], [10.115, 5.268, 9.148], [4.119, 0.893, 9.434], [6.274, 10.078, 20.793], [9.142, 8.653, 8.618], [6.147, 5.694, 6.248], [2.276, 0.732, 5.818], [8.913, 0.657, 7.585], [1.308, 4.303, 10.91], [10.33, 0.14, 5.441], [0.822, 1.057, 12.145], [8.212, 4.478, 7.492], [10.138, 0.07, 11.635], [4.796, 1.503, 5.668], [9.188, 4.09, 11.244], [2.027, 4.667, 6.738], [3.152, 6.78, 10.288], [8.714, 0.551, 12.167], [5.181, 2.046, 9.862], [0.05, 9.358, 9.039], [5.303, 3.649, 9.66], [4.564, 7.649, 12.494], [6.591, 8.414, 11.174], [6.841, 6.738, 13.478], [6.69, 4.342, 6.949], [7.545, 0.778, 5.325], [4.416, 7.71, 6.054], [2.776, 3.269, 6.328], [6.214, 9.838, 10.496], [5.593, 3.934, 8.091], [2.401, 5.958, 5.77], [9.656, 5.201, 7.6], [9.346, 6.672, 6.989], [5.928, 0.365, 11.753], [8.824, 0.057, 6.053], [2.805, 4.174, 11.486], [0.6, 7.854, 11.497], [0.878, 8.305, 9.952], [1.202, 10.078, 6.146], [2.55, 5.073, 8.226], [4.798, 6.534, 8.37], [10.347, 6.433, 11.488], [3.909, 4.165, 10.294], [6.364, 1.635, 6.082], [6.576, 4.292, 10.426], [6.475, 1.238, 7.664], [7.813, 3.345, 10.908], [3.366, 1.736, 6.435], [7.773, 1.135, 8.647], [0.888, 9.844, 7.736], [3.284, 6.916, 11.905], [8.456, 7.984, 7.314], [6.737, 3.186, 5.837], [3.19, 5.39, 12.473], [7.425, 10.387, 9.618], [1.851, 8.677, 5.552], [4.727, 3.394, 20.322], [4.833, 2.272, 24.037], [10.039, 4.646, 20.795], [8.526, 3.15, 20.432], [1.418, 8.839, 20.356], [3.082, 1.123, 24.461], [0.864, 4.674, 18.527], [10.183, 9.971, 20.699], [3.08, 10.189, 22.934], [6.586, 10.187, 22.932], [8.265, 4.164, 18.658], [4.833, 3.524, 22.455], [10.062, 1.959, 17.418], [6.585, 8.815, 24.402], [10.083, 8.814, 24.413], [8.344, 8.776, 22.45], [3.158, 10.079, 20.821], [3.081, 6.376, 24.462], [6.414, 8.723, 18.634], [4.833, 0.8, 22.646], [10.08, 4.934, 22.938], [8.332, 6.052, 22.642], [6.584, 1.122, 24.46], [5.066, 1.679, 19.378], [8.138, 8.231, 17.7], [4.832, 7.522, 24.034], [3.546, 9.156, 16.783], [1.325, 8.776, 22.45], [8.335, 3.526, 22.453], [2.951, 2.297, 20.652], [0.407, 7.247, 19.879], [8.236, 10.285, 17.905], [1.332, 0.803, 22.645], [3.079, 4.935, 22.94], [4.831, 6.049, 22.647], [1.378, 3.5, 20.241], [3.152, 4.862, 20.695], [6.584, 3.564, 24.408], [2.305, 7.672, 17.56], [8.335, 0.803, 22.642], [6.987, 6.182, 16.947], [8.028, 1.412, 19.725], [1.332, 3.525, 22.458], [3.078, 8.815, 24.402], [6.583, 6.374, 24.461], [8.335, 2.27, 24.036], [6.583, 4.936, 22.937], [6.517, 5.507, 18.849], [4.834, 8.774, 22.45], [6.644, 4.281, 20.705], [5.219, 6.633, 19.922], [6.524, 0.277, 18.915], [10.133, 7.43, 14.825], [3.44, 0.68, 16.64], [9.584, 4.02, 16.102], [8.334, 7.522, 24.033], [3.056, 7.588, 20.408], [10.078, 3.562, 24.412], [9.938, 0.391, 18.917], [3.136, 0.911, 19.156], [1.329, 7.523, 24.035], [4.975, 4.324, 18.615], [10.08, 6.37, 24.462], [10.083, 10.184, 22.936], [10.082, 1.119, 24.463], [1.33, 6.051, 22.646], [4.883, 8.634, 20.283], [10.39, 2.198, 20.092], [10.146, 8.936, 17.64], [9.805, 5.912, 19.156], [3.082, 3.565, 24.413], [1.332, 2.269, 24.04], [6.394, 8.671, 15.159], [7.26, 2.716, 12.285], [8.975, 5.215, 13.849], [1.212, 3.589, 16.749], [2.011, 9.016, 15.458], [2.068, 2.559, 18.348], [0.782, 7.638, 16.288], [4.288, 9.772, 18.613], [7.142, 3.965, 15.55], [3.443, 1.795, 14.872], [6.444, 9.232, 13.684], [1.458, 10.313, 18.835], [7.723, 8.203, 15.73], [8.206, 2.709, 16.645], [8.073, 6.848, 19.338], [5.404, 1.558, 14.459], [9.571, 6.513, 17.155], [8.102, 5.984, 15.192], [1.436, 5.301, 15.936], [3.717, 6.251, 20.249], [7.057, 0.926, 13.328], [3.135, 0.482, 13.259], [1.492, 2.189, 15.2], [3.531, 3.365, 15.84], [6.665, 1.785, 17.254], [1.978, 7.748, 12.33], [8.187, 1.296, 14.825], [5.058, 8.662, 15.824]]}, "run_times": ["melt and quench of 2 cells with the learned potential PET-MAD, 64 runs (172 atoms): 2,895 to 4,950 s each on 4 vCPUs (AMD EPYC, Intel Xeon).", "r²SCAN relaxation, 128 runs (172 atoms): 465 to 4,455 s each on 16 vCPUs (AMD EPYC, Intel Xeon).", "HSE06 single point, 4 runs (172 atoms): 569 to 924 s each on 16 vCPUs (AMD EPYC)."]}